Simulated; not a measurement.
{"formula": "Zr0.857W0.143S2", "space_group": "P-3m1", "property": "random alloy", "of": {"alloy": "Zr1-xWxS2", "x": 0.143}, "method": {"name": "r²SCAN+rVV10 on a special quasirandom cell of 63 atoms, at 0 K and without the entropy of mixing; the gap is HSE06's without spin–orbit coupling, from that cell's highest filled level to its lowest empty one", "program": "The DFT code, and icet 4.0 for the arrangement", "known_error": "We have no test on such magnets, and in our tests on 44 magnetic insulators of 3d metals HSE06 missed the measured gap by 0.7 eV on average."}, "notes": ["Those differ slightly, which adds to the error of any difference between the runs, and can by itself fail a check.", "The gap is that of one small arrangement, whose outermost levels may lie on a few atoms, so it can differ in a larger cell.", "In our tests two codes' mixing energies differed by up to 1.3 meV per atom, which here would be 0.03 eV in the interaction parameter.", "Without a U, r²SCAN's gap in a compound with moments on an open d shell can be several times too narrow, or missing.", "HSE06 can hold up the moments of an open d shell, and open a false gap in a compound that is really a metal, or make a real gap far too wide.", "Spin–orbit coupling is left out, though it is strong on W, and can change or remove the moments, and with them the order and any gap.", "The cell holds only 3 W atoms, so it is a rough stand-in for a random alloy.", "The distances are means over each shared site's 6 nearest atoms.", "The formation energy is relative to bcc W, ω-Zr (lower in r²SCAN+rVV10 than its usual form) and orthorhombic S₈.", "Our list of phases has no other structure of this formula, so none was compared."], "caution": "Some of these results are doubtful; see the notes after them.", "values": {"band_gap_eV": 0.72, "mixing_energy_meV_per_atom": 29.2, "interaction_parameter_eV_per_shared_site": 0.716, "formation_energy_eV_per_atom": -1.596, "net_spin_moment_μB_per_atom": 0.03, "mean_sizes_of_spin_moments_in_atomic_spheres_μB": {"W": 0.3}, "density_g_per_cm3": 4.21, "volume_Å3_per_atom": 22.18, "volume_above_vegards_law_percent": 0.2, "mean_nearest_neighbour_distances_Å": {"Zr–S": 2.56, "W–S": 2.47}}, "structure": {"cell": {"a": 3.616, "c": 5.876}, "sites": [[{"Zr": 0.857, "W": 0.143}, "1a", 0, 0, 0], ["S", "2d", "1/3", "2/3", 0.2479]], "relaxed_in": "r²SCAN+rVV10", "starting_structure": "one between the relaxed ZrS2 and WS2, both begun in the structure of ZrS2, which is a calculated one from the Materials Project"}, "ground_state": {"method": "r²SCAN+rVV10", "program": "dft", "energy_above_hull_meV_per_atom": 74}, "notes_on_the_results": {"notes": ["By a learned potential, WS2 would distort in this structure and gain 102 meV per atom. Its energy and volume leave that out, while the alloy's cell was free to distort, so the mixing energy may be too low, and the departure from Vegard's law may be the distortion's.", "Among measured and predicted phases the hull is of ZrS2 (P-3m1) and WS2 (P6_3/mmc), and lies 45 meV per atom below the end members in this structure, from which the mixing energy is taken.", "Neither end member was found to have moments, and the cell was started with parallel spins on W. Another cell, which was started without spin, gave a mixing energy of 31.0 meV per atom, at x = 0.143. No other start was tried, so a lower state may exist.", "Two W atoms in the cell lie only 2.76 Å apart, against 3.50 for the nearest two of Zr, so its values may be those of bonded pairs.", "The structure is the supercell's average, in ZrS2's symmetry, and the atoms lie up to 0.44 Å from its sites. A learned potential took the relaxation's first steps, and DFT finished it."]}, "run_times": {"this_property": ["r²SCAN+rVV10 single point, 9 runs: from 5 s (3 atoms, 144 k-points, spin-polarised) to 8 s (6 atoms, 363 k-points, spin-polarised, light settings) on 4 vCPUs (AMD EPYC), summing to 58 s.", "r²SCAN+rVV10 single point, 3 runs: from 8 s (6 atoms, 432 k-points, spin-polarised, light settings) to 5.2 min (63 atoms, 144 k-points) on 16 vCPUs (AMD EPYC), summing to 5.5 min.", "r²SCAN+rVV10 single point (63 atoms, 140 k-points, spin-polarised): 5.9 min on 32 vCPUs (AMD EPYC).", "r²SCAN+rVV10 relaxation, 5 runs (3 atoms): from 7 s (375 k-points, 6 steps) to 14 s (864 k-points, 7 steps) on 4 vCPUs (AMD EPYC), summing to 47 s.", "r²SCAN+rVV10 relaxation, 3 runs: from 10 s (3 atoms, 4,356 k-points, 6 steps) to 6.3 min (63 atoms, 36 k-points, spin-polarised, 5 steps) on 16 vCPUs (AMD EPYC), summing to 9.4 min.", "r²SCAN+rVV10 single point with band energies, 3 runs (3 atoms): from 6 s (144 k-points, bands at 127 k-points) to 10 s (972 k-points, bands at 452 k-points) on 4 vCPUs (AMD EPYC), summing to 22 s.", "r²SCAN+rVV10 single point with band energies, 3 runs (63 atoms, 140 k-points, spin-polarised): from 6.7 min (bands at 15 k-points) to 10 min (bands at 44 k-points) on 32 vCPUs (AMD EPYC), summing to 25 min.", "The learned potential PET-MAD, first guess at the structure, which DFT may not use (3 atoms): 10 s on 4 vCPUs (AMD EPYC).", "The learned potential PET-OMat, relaxations of the shaken end members, with the choice of their supercell (63 atoms): 54 s on 4 vCPUs (Intel Xeon).", "icet and the learned potential PET-OMat, search for a special quasirandom structure, and its relaxation to start DFT from (63 atoms): 24 s on 4 vCPUs (Intel Xeon).", "r²SCAN+rVV10 relaxation, unconverged, 2 runs (63 atoms, 36 k-points, 6 steps): 6.2 min and 10 min (spin-polarised) on 16 vCPUs (AMD EPYC).", "HSE06 single point with band energies, 2 runs (63 atoms, 4 k-points, spin-polarised): 5.8 min (bands at 3 k-points) and 14 min (bands at 7 k-points) on 32 vCPUs (AMD EPYC).", "PBEsol+U single point, 6 runs (63 atoms, 4 k-points, spin-polarised): 20 to 54 s each on 16 vCPUs (AMD EPYC), summing to 3.6 min.", "PBEsol+U search for the lowest filling of the orbitals (63 atoms, 4 k-points, spin-polarised, light settings): 6.3 min on 16 vCPUs (AMD EPYC).", "PBEsol+U single point, 2 runs (63 atoms, 4 k-points, spin-polarised): 2.0 to 2.6 min each on 16 vCPUs (AMD EPYC).", "HSE06 single point with band energies (63 atoms, 4 k-points, bands at 3 k-points, spin-polarised): 2.0 h on 32 vCPUs (AMD EPYC).", "Together these used 104 vCPU-hours.", "Its runs, timed or not, include those on its pure end members."]}}